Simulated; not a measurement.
{"formula": "CeTm3S6", "space_group": "P2_1/m", "property": "Bader charges", "method": {"name": "r²SCAN, with Bader's analysis of the density", "program": "our DFT code", "known_error": "In our tests on ten compounds of lanthanides with 4f in the core, our DFT code's charge on the lanthanide was 0.03 to 0.08 e higher than VASP's, and no other element's differed by more."}, "notes": ["Sites are numbered by element in the order of the structure's list, and are given only where an element's atoms differ by 0.05 e or more.", "A Bader charge is not an oxidation state: in a salt it's usually smaller, and in an alloy it also counts how the atoms share the space.", "Our own script averages the atoms' charges, and gives any maximum of the density on a bond between two like atoms of a non-metal or metalloid to those atoms.", "The remaining notes are on the crystal's structure and ground state.", "Tm is calculated as trivalent, with its 4f electrons held in the core, so their moment and levels are left out. Its PAW file is pslibrary's, regenerated with an added f projector that was set by agreement with VASP.", "r²SCAN leaves the 4f electron of trivalent Ce at the Fermi level, which can make an insulator a metal. A partly filled 4f shell has several states in r²SCAN, and a calculation can end in one that is up to 0.1 eV per atom above the lowest. Tm's empty 4f level may really lie below the conduction band, and narrow the gap.", "Beside the open 4f shell of trivalent Ce, Eu or Yb, the gap in r²SCAN usually opens at the 4f levels, and was 4 to 8 times too narrow in our tests on five oxides.", "r²SCAN can choose the wrong magnetic order, or give one to a crystal that really has none."], "caution": "The crystal's structure or ground state is in some doubt; see the notes after the results.", "structure": {"cell": {"a": 10.968, "b": 3.95, "c": 11.221, "beta": 108.91}, "sites": [["Ce", "2e", 0.0502, 0.25, 0.1955], ["Tm", "2e", 0.1612, 0.25, 0.5875], ["Tm", "2e", 0.4436, 0.25, 0.3335], ["Tm", "2e", 0.6787, 0.25, 0.001], ["S", "2e", 0.1208, 0.25, 0.9636], ["S", "2e", 0.3931, 0.25, 0.5572], ["S", "2e", 0.478, 0.25, 0.1116], ["S", "2e", 0.7307, 0.25, 0.7704], ["S", "2e", 0.8018, 0.25, 0.2511], ["S", "2e", 0.9181, 0.25, 0.5914]], "relaxed_in": "r²SCAN", "starting_structure": "a calculated one from the Materials Project"}, "values": {"mean_charges_e": {"Ce": 1.9, "Tm": 1.99, "S": -1.31}, "charges_of_unlike_sites_e": {"S1": -1.28, "S2": -1.35, "S3": -1.3, "S4": -1.33, "S5": -1.29, "S6": -1.33}, "mean_basin_volumes_Å3": {"Ce": 19.7, "Tm": 14.4, "S": 27.8}}, "ground_state": {"method": "r²SCAN", "program": "our DFT code", "energy_above_hull_meV_per_atom": 0, "magnetic_order_without_the_4f_moments_of_Tm": "antiferromagnetic", "kind_of_order_is_decided_in_this_method": false}, "notes_on_the_results": {"notes": ["The remaining notes are on the crystal's structure and ground state.", "One compound that might be among its lowest competing phases, CeTmS₃ (from the Materials Project, space group Pnma, with 60 atoms in its primitive cell), went uncalculated, so the energy above the hull may be too low.", "The magnetic order is undecided, since the states that were compared may fill their orbitals differently."]}, "run_times": {"this_property": ["Our DFT code, r²SCAN single point with Bader charges, with its SCF unconverged (40 atoms, 48 k-points, spin-polarised): 11 min on 16 vCPUs (AMD EPYC).", "Our DFT code, r²SCAN single point with Bader charges (40 atoms, 48 k-points, spin-polarised): 16 min on 32 vCPUs (AMD EPYC).", "Together these used 12 vCPU-hours."]}}